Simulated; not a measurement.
{"formula": "LaCrZr2N4", "space_group": "Cmcm", "property": "electric field gradients and quadrupole couplings", "method": {"name": "r²SCAN", "program": "dft", "known_error": "In our tests on 74 crystals, none a known magnet or with a U, 83 quadrupole couplings lay typically 10% from the measured ones, but small ones can be far off, and in four salts with nearly degenerate d orbitals Fe's Mössbauer splittings were mostly 1.6 to 3 times too large."}, "notes": ["The gradients are for atoms at rest. Vzz is the tensor's principal value of largest size. A coupling is the size of eQVzz/h, for the isotope's tabulated quadrupole moment Q (Stone, IAEA, INDC(NDS)-0833, 2021). A site's number counts its element's sites in the structure's order.", "The gradients are those of the magnetic state, whose order, uneven filling of the orbitals or slight distortion can give a site a gradient or an asymmetry that the structure's symmetry forbids. Where it makes a site's atoms differ, the largest is given. An NQR line leaves out the hyperfine field of that order, which would split it.", "The remaining notes are on the crystal's structure and ground state.", "r²SCAN can give a metal moments that are too large, or that the real one lacks, and can choose the wrong order.", "r²SCAN puts the magnetic metals Cr, Fe and Co too low in energy beside many of their compounds, so this crystal's energy above the hull may be too high."], "caution": "Some of these results are doubtful; see the notes after them.", "structure": {"cell": {"a": 3.302, "b": 11.336, "c": 11.177}, "sites": [["La", "4c", 0, 0.0969, 0.25], ["Cr", "4c", 0, 0.8327, 0.25], ["Zr", "8f", 0, 0.3697, 0.0448], ["N", "4a", 0, 0, 0], ["N", "4c", 0, 0.4268, 0.25], ["N", "8f", 0, 0.2673, 0.615]], "relaxed_in": "r²SCAN", "starting_structure": "a calculated one from the Alexandria database"}, "values": {"sites": {"La": {"Vzz_1e21_V_per_m2": -10.5, "asymmetry": 0.42, "isotope": "139La", "quadrupole_coupling_size_MHz": 52.5, "highest_NQR_line_MHz": 11.1}, "Cr": {"Vzz_1e21_V_per_m2": -2.11, "asymmetry": 0.91, "isotope": "53Cr", "quadrupole_coupling_size_MHz": 7.64, "highest_NQR_line_MHz": 4.32}, "Zr": {"Vzz_1e21_V_per_m2": -3.53, "asymmetry": 0.56, "isotope": "91Zr", "quadrupole_coupling_size_MHz": 15.0, "highest_NQR_line_MHz": 4.27}, "N1": {"Vzz_1e21_V_per_m2": 1.89, "asymmetry": 0.03, "Vzz_axis": "at 85° to its shortest bond (to Zr)", "isotope": "14N", "quadrupole_coupling_size_MHz": 0.936, "highest_NQR_line_MHz": 0.709}, "N2": {"Vzz_1e21_V_per_m2": -0.48, "asymmetry": 0.61, "Vzz_axis": "along b", "isotope": "14N", "quadrupole_coupling_size_MHz": 0.236, "highest_NQR_line_MHz": 0.213}, "N3": {"Vzz_1e21_V_per_m2": -1.75, "asymmetry": 0.21, "Vzz_axis": "towards a neighbouring Cr", "isotope": "14N", "quadrupole_coupling_size_MHz": 0.863, "highest_NQR_line_MHz": 0.692}}}, "ground_state": {"method": "r²SCAN", "program": "dft", "energy_above_hull_meV_per_atom": 64, "magnetic_order": "antiferromagnetic"}, "notes_on_the_results": {"notes": ["By Löwdin's projections, N1's p orbital along the axis of Vzz holds 1.37 electrons, and the two across it 1.43 each on average; N2's p orbital along the axis of Vzz holds 1.40 electrons, and the two across it 1.40 each on average; N3's p orbital along the axis of Vzz holds 1.42 electrons, and the two across it 1.39 each on average. These counts move charge from anions to cations, so they compare only between sites with like neighbours, and to about 0.03 electron. In our tests an imbalance of under 0.2 electron followed the gradient poorly.", "At La, Cr and Zr, a coarser mesh of k-points may change the gradient by up to a quarter, or by 0.04 × 10²¹ V/m² where it is small.", "Where the asymmetry is near 1, Vzz's sign and axis say little."]}, "run_times": {"this_property": ["r²SCAN single point with electric field gradients, 2 runs (32 atoms, spin-polarised): 96 s (126 k-points) and 2.1 min (256 k-points) on 16 vCPUs (AMD EPYC).", "r²SCAN single point (32 atoms, 264 k-points, spin-polarised): 2.6 min on 16 vCPUs (AMD EPYC).", "Together these used 1.7 vCPU-hours."]}}